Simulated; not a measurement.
{"formula": "NaCo3(HPO4)2(PO4)", "space_group": "C2/c", "property": "Bader charges", "method": {"name": "r²SCAN+U (U = 2.3 eV on Co), with Bader's analysis of the density", "program": "our DFT code", "known_error": "In our tests on over 100 crystals, our DFT code's and VASP's mean charges of an element differed by 0.01 e in the median, and by about 0.3 e at most, in perchlorates, where our DFT code's match a calculation with all the electrons."}, "notes": ["Sites are numbered by element in the order of the structure's list, and are given only where an element's atoms differ by 0.05 e or more.", "A Bader charge is not an oxidation state: in a salt it's usually smaller, and in an alloy it also counts how the atoms share the space.", "Our own script averages the atoms' charges, and gives any maximum of the density on a bond between two like atoms of a non-metal or metalloid to those atoms.", "The remaining notes are on the crystal's structure and ground state.", "In our tests on oxides, the gap in r²SCAN with a U missed measured ones by 0.5 eV on average, and was about as often too wide as too narrow.", "r²SCAN+U can choose the wrong magnetic order, or give one to a crystal that really has none."], "caution": "The crystal's structure or ground state is in some doubt; see the notes after the results.", "structure": {"cell": {"a": 11.87, "b": 12.093, "c": 6.539, "beta": 114.03}, "sites": [["Na", "4e", 0, 0.0445, 0.25], ["Co", "4e", 0, 0.7199, 0.25], ["Co", "8f", 0.2113, 0.1614, 0.6255], ["H", "8f", 0.1186, 0.4927, 0.8132], ["P", "4e", 0, 0.3156, 0.25], ["P", "8f", 0.2163, 0.1118, 0.1093], ["O", "8f", 0.0349, 0.2412, 0.4609], ["O", "8f", 0.108, 0.3911, 0.2683], ["O", "8f", 0.1426, 0.409, 0.8469], ["O", "8f", 0.1532, -0.0005, 0.5957], ["O", "8f", 0.1553, 0.1743, 0.8876], ["O", "8f", 0.215, 0.1792, 0.3048]], "relaxed_in": "r²SCAN+U (U = 2.3 eV on Co)", "starting_structure": "a calculated one from the Materials Project"}, "values": {"mean_charges_e": {"Na": 0.9, "Co": 1.49, "H": 0.67, "P": 3.88, "O": -1.53}, "charges_of_unlike_sites_e": {"O1": -1.53, "O2": -1.52, "O3": -1.48, "O4": -1.56, "O5": -1.53, "O6": -1.54}, "mean_basin_volumes_Å3": {"Na": 8.3, "Co": 9.4, "H": 1.2, "P": 2.8, "O": 13.9}}, "ground_state": {"method": "r²SCAN+U", "program": "our DFT code", "energy_above_hull_meV_per_atom": 0, "magnetic_order": "antiferromagnetic", "kind_of_order_is_decided_in_this_method": false}, "notes_on_the_results": {"notes": ["The remaining notes are on the crystal's structure and ground state.", "The magnetic order is undecided, since the lowest states are too close to rank with confidence."]}, "run_times": {"this_property": ["Our DFT code, r²SCAN+U single point with Bader charges (42 atoms, 90 k-points, spin-polarised): 3.8 min on 16 vCPUs (AMD EPYC)."]}}